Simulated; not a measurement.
{"formula": "CuScO2", "space_group": "P6_3/mmc", "property": "point defect", "of": {"defect": "interstitial H"}, "method": {"name": "HSE06 supercell at one k-point, with the atoms held where r²SCAN left them after a search in PBEsol, and corrected for its size", "program": "VASP 6.6.1, with our DFT code for the band gap and the permittivities, and pydefect 0.10.1 for the correction", "known_error": "Hydrogen's levels were 0.09 eV from measured ones on average in eight semiconductors, though in wide gaps it came out deep where a shallow state is also seen."}, "notes": ["Charges from +1 to −1 were calculated, in a supercell of 72 atoms whose images lie 9.6 Å apart. There, at one mean-value k-point, away from Γ, VASP relaxed eleven defect structures with PBEsol, and then, with r²SCAN, the best at each charge that the defect held. A relaxation stops, often at its first step in the second functional, once it is predicted to gain under 4 meV more in the first or 8 meV in the second, and that gain is counted. One that runs out of steps may have up to 50 meV left. The size correction (after Kumagai and Oba) uses a static permittivity of 8.0 to 14.7 by axis.", "Only its likeliest places were calculated, so a lower one may have been missed. Only the nearest neighbours are listed, so longer bonds may be left out.", "The remaining notes are on the crystal's structure and ground state.", "r²SCAN binds monovalent Cu in oxides too weakly against divalent Cu and the metal, by about 0.1 eV for each Cu atom in our test against measurement. So it makes Cu₂O unstable against CuO and Cu, though the real one is stable.", "r²SCAN puts Cu's and Ag's filled d levels too high, so such a compound's gap is typically 0.8 to 1.5 eV too narrow, and can close."], "caution": "Some of these results are doubtful; see the notes after them.", "values": {"host_band_gap_eV": 3.67, "stable_charges": [1, 0, -1], "transition_levels": [{"charges": "+1/0", "above_valence_band_eV": 1.52, "below_conduction_band_eV": 2.15}, {"charges": "0/-1", "above_valence_band_eV": 2.09, "below_conduction_band_eV": 1.57}]}, "structure": {"cell": {"a": 3.216, "c": 11.351}, "sites": [["Cu", "2c", "1/3", "2/3", 0.25], ["Sc", "2a", 0, 0, 0], ["O", "4f", "1/3", "2/3", 0.0895]], "relaxed_in": "r²SCAN", "starting_structure": "a measured one from the Crystallography Open Database"}, "ground_state": {"method": "r²SCAN", "program": "our DFT code", "energy_above_hull_meV_per_atom": 12, "magnetic_order": "none"}, "notes_on_the_results": {"notes": ["VASP then ran HSE06 on three of the defect's structures and on the perfect cell, with the atoms held. Those are the states that were stable in r²SCAN or might become so, and the hybrid hasn't tested any other charge. The valence-band top is the perfect cell's highest level, moved by r²SCAN's step from its k-point to the true top, and the gap of 3.7 eV is HSE06's by our DFT code.", "As the Fermi level rises through the gap, the defect's charge goes from +1 to 0, then −1. (+1/0) lies 1.52 eV above the valence-band top and 2.15 eV below the conduction-band bottom. (0/−1) lies 2.09 eV above the valence-band top and 1.57 eV below the conduction-band bottom.", "Counting from the valence-band top, the study from r²SCAN's energies, in the same gap, has (+1/0) at 1.24 eV; (0/−1) at 2.08 eV.", "At a charge of +1, it has 1 O at 0.99 Å. At a charge of 0, with one unpaired electron and 77% of the atoms' spin on three Cu and one H, it has 3 Cu at 1.73 Å. At a charge of −1, it has 3 Cu at 1.74 Å and 1 Sc at 2.28 Å.", "HSE06 often makes so wide a gap too narrow, by a few tenths of an eV or, in the widest, by over 2 eV, so levels may lie further from one edge or both than is given, and one just inside the true gap may be missed."]}, "run_times": {"this_property": ["Our DFT code, r²SCAN single point (8 atoms, 98 k-points): 5 s on 4 vCPUs (AMD EPYC).", "Our DFT code, HSE06 single point with band energies (8 atoms, 98 k-points, bands at 4 k-points): 30 s on 16 vCPUs (AMD EPYC).", "Our DFT code, r²SCAN single point with band energies (8 atoms, 243 k-points, bands at 4 k-points): 5 s on 4 vCPUs (AMD EPYC).", "Our DFT code, r²SCAN DFPT Γ-point phonons, permittivity and Born charges with their ground state (8 atoms, 243 k-points, further k-points of its own for the field's response): 18 s on 16 vCPUs (AMD EPYC).", "pydefect, finite-size charge corrections, 13 runs: 2 to 4 s each on 4 vCPUs, summing to 34 s.", "Its runs, timed or not, include those on the perfect crystal, and the semilocal search for the defect's structures."]}}